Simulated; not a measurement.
{"formula": "C16H13BrN2O4S", "space_group": "P-1", "property": "orbital make-up of the electronic states", "method": {"name": "r²SCAN+rVV10, with Löwdin's projections of the states", "program": "our DFT code", "known_error": "In our tests on 61 crystals, our DFT code and VASP agreed within 0.05 eV on a centre and 1 point on a share nine times in ten, but another choice of orbitals often changes a share by 10 to 60% of itself, and typically moves a centre by 0.1 eV, or by 0.3 for an early metal's d and 0.7 for a metal's p."}, "notes": ["Our DFT code projects the states on free atoms' orbitals, made orthogonal by Löwdin's method, and our own script averages over energy, so counts and shares are approximate.", "A shell's centre is the mean energy of the middle 80% of its filled states, over all its element's atoms, and its marks are the means around their 10% and 90% points. Its count includes its share of the bonds, so a formally empty shell has one too.", "Energies are from the valence-band top, and states are counted down to −12 eV. A shell may have gaps between its marks, so its centre is a mean and needn't be a level. Weight in a distant band can pull a mark far out, and the centre too.", "The shares of the highest filled and the lowest empty state are means over any states that are degenerate with them. Those within 0.3 eV can differ, since a flatter band nearby can outweigh that state.", "The rest of the states lies in shells that aren't named, such as most elements' outer s, or in no orbital, as between the atoms.", "These states are calculated without spin–orbit coupling, which would split Br 4p.", "The remaining notes are on the crystal's structure and ground state.", "In a crystal of molecules, the gap in r²SCAN+rVV10 was typically 35 to 45% narrower than by G₀W₀ in our tests."], "caution": "Some of these results are doubtful; see the notes after them.", "values": {"filled_shells": {"C 2p": {"electrons_per_atom": 2.6, "centre_eV": -5.55, "lower_mark_eV": -10.0, "upper_mark_eV": -1.7}, "H 1s": {"electrons_per_atom": 0.6, "centre_eV": -6.02, "lower_mark_eV": -10.2, "upper_mark_eV": -3.8}, "O 2p": {"electrons_per_atom": 4.5, "centre_eV": -4.57, "lower_mark_eV": -9.5, "upper_mark_eV": -1.8}, "N 2p": {"electrons_per_atom": 3.4, "centre_eV": -5.38, "lower_mark_eV": -10.5, "upper_mark_eV": -1.6}, "S 3p": {"electrons_per_atom": 3.7, "centre_eV": -4.11, "lower_mark_eV": -8.1, "upper_mark_eV": -1.6}, "Br 4p": {"electrons_per_atom": 5.0, "centre_eV": -2.71, "lower_mark_eV": -6.0, "upper_mark_eV": -1.2}}, "shares_within_0.3_eV_of_the_valence_band_top_percent": {"C 2p": 72, "S 3p": 9, "Br 4p": 7, "N 2p": 6, "O 2p": 4, "the rest": 1}, "shares_within_0.3_eV_of_the_conduction_band_bottom_percent": {"C 2p": 65, "N 2p": 13, "O 2p": 12, "S 3p": 6, "the rest": 4}, "shares_of_the_highest_filled_state_percent": {"C 2p": 74, "S 3p": 11, "N 2p": 6, "Br 4p": 5, "O 2p": 3, "the rest": 1}, "shares_of_the_lowest_empty_state_percent": {"C 2p": 65, "N 2p": 13, "O 2p": 10, "S 3p": 7, "the rest": 4}}, "structure": {"cell": {"a": 7.596, "b": 9.207, "c": 11.808, "alpha": 70.37, "beta": 79.91, "gamma": 78.73}, "sites": [["C", "2i", 0.0157, 0.4208, 0.229], ["C", "2i", 0.1024, 0.5969, 0.5647], ["C", "2i", 0.1024, 0.306, 0.1632], ["C", "2i", 0.1146, 0.559, 0.1988], ["C", "2i", 0.2064, 0.046, 0.9047], ["C", "2i", 0.2143, 0.0417, 0.7879], ["C", "2i", 0.2129, 0.0167, 0.5452], ["C", "2i", 0.2459, 0.4758, 0.6167], ["C", "2i", 0.2889, 0.4586, 0.7358], ["C", "2i", 0.2929, 0.9196, 0.9889], ["C", "2i", 0.3065, 0.912, 0.7548], ["C", "2i", 0.3117, 0.9085, 0.6315], ["C", "2i", 0.3488, 0.3884, 0.5474], ["C", "2i", 0.3875, 0.7898, 0.9591], ["C", "2i", 0.3926, 0.7866, 0.8418], ["C", "2i", 0.4109, 0.8138, 0.4806], ["H", "2i", 0.0212, 0.2127, 0.1854], ["H", "2i", 0.0507, 0.6379, 0.2501], ["H", "2i", 0.1138, 0.3652, 0.0657], ["H", "2i", 0.1187, 0.6214, 0.102], ["H", "2i", 0.1158, 0.1174, 0.5514], ["H", "2i", 0.134, 0.1459, 0.9304], ["H", "2i", 0.1462, 0.1401, 0.7222], ["H", "2i", 0.2374, 0.2564, 0.1888], ["H", "2i", 0.2533, 0.5191, 0.2206], ["H", "2i", 0.3154, 0.4038, 0.458], ["H", "2i", 0.456, 0.6942, 0.0264], ["H", "2i", 0.462, 0.6852, 0.8168], ["H", "2i", 0.4774, 0.7308, 0.3316], ["O", "2i", 0.0088, 0.3367, 0.3567], ["O", "2i", 0.081, 0.6491, 0.458], ["O", "2i", 0.165, 0.5284, 0.8051], ["O", "2i", 0.4306, 0.3894, 0.7756], ["N", "2i", 0.423, 0.7922, 0.5937], ["N", "2i", 0.4893, 0.28, 0.5852], ["S", "2i", 0.2618, 0.9749, 0.4121], ["Br", "2i", 0.2746, 0.9284, 0.1486]], "relaxed_in": "r²SCAN+rVV10", "starting_structure": "a measured one from the Crystallography Open Database"}, "ground_state": {"method": "r²SCAN+rVV10", "program": "our DFT code", "energy_above_hull_meV_per_atom": 254, "magnetic_order": "none"}, "notes_on_the_results": {"notes": ["What a shell has below the lowest energy that is counted, as in the 2s bands of N, O and F, is left out, so its count can be short. That limit may run through a band here, so the marks and centres of H 1s and N 2p may depend on it.", "The remaining notes are on the crystal's structure and ground state.", "Its volume ends 6% smaller than in the measured structure from which it began. The calculation leaves out thermal and zero-point expansion."]}, "run_times": {"this_property": ["Our DFT code, r²SCAN+rVV10 single point with density of states (74 atoms, 36 k-points, 280-point k-mesh for the density of states): 3.0 min on 16 vCPUs (AMD EPYC)."]}}